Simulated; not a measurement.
{"formula": "MnGa4O8", "space_group": "C2/m", "property": "infrared spectrum", "method": {"name": "r²SCAN+U (U = 1.7 eV on Mn), from the harmonic vibrations at Γ and the Born charges, with those charges from Berry phases, and with the electronic permittivity in HSE06", "program": "dft", "known_error": "In our tests of r²SCAN on 200 measured infrared and Raman lines of 41 crystals, half of the frequencies were within 1.6% and nine in ten within 7%, soft ones worst, but no intensity was compared with a measurement; none of those tests was on a magnet."}, "notes": ["In our tests HSE06's electronic permittivity was 5% below the measured one in MnO, and 7 to 25% below PBEsol+U's in four oxides.", "By symmetry, the optical modes are 12Ag + 6Bg, seen in Raman spectra alone; and 6Au + 12Bu, seen in infrared spectra alone.", "Only a few kinds of bond are examined in naming a mode's motion, so it may also stretch others.", "The lines are at their harmonic, transverse frequencies. Stability away from Γ wasn't calculated. Intensities are areas, averaged over directions and for a mole of the formula as it's written. A relative one has the largest as 100, and is null where symmetry forbids the line. Brackets give the direction of the field that is absorbed. Only the main shares of the kinetic energy are given.", "The remaining notes are on the crystal's structure and ground state.", "In our tests on oxides, the gap in r²SCAN with a U missed measured ones by 0.5 eV on average, and was about as often too wide as too narrow.", "r²SCAN+U can choose the wrong magnetic order, or give one to a crystal that really has none."], "caution": "The crystal's structure or ground state is in some doubt; see the notes after the results.", "values": {"infrared_active_lines": 18, "strongest_line_cm-1": 549, "its_intensity_km_per_mol": 2812, "total_intensity_km_per_mol": 10343, "highest_polar_longitudinal_frequency_cm-1": 807, "lines": [{"frequency_cm-1": 111, "symmetry": "Bg", "relative_intensity": null, "raman_active": true, "kinetic_energy": "Ga 85%, O 15%"}, {"frequency_cm-1": 137, "symmetry": "Au (∥ b)", "relative_intensity": 0, "raman_active": false, "kinetic_energy": "Ga 72%"}, {"frequency_cm-1": 144, "symmetry": "Ag", "relative_intensity": null, "raman_active": true, "kinetic_energy": "O 50%, Ga 50%"}, {"frequency_cm-1": 149, "symmetry": "Ag", "relative_intensity": null, "raman_active": true, "kinetic_energy": "Ga 84%, O 16%"}, {"frequency_cm-1": 157, "symmetry": "Bu (⊥ b)", "relative_intensity": 3, "raman_active": false, "kinetic_energy": "Ga 44%, Mn 31%, O 24%"}, {"frequency_cm-1": 164, "symmetry": "Bg", "relative_intensity": null, "raman_active": true, "kinetic_energy": "Ga 89%"}, {"frequency_cm-1": 184, "symmetry": "Au (∥ b)", "relative_intensity": 0, "raman_active": false, "kinetic_energy": "Mn 49%, Ga 32%, O 20%"}, {"frequency_cm-1": 215, "symmetry": "Ag", "relative_intensity": null, "raman_active": true, "kinetic_energy": "Ga 59%, O 41%"}, {"frequency_cm-1": 217, "symmetry": "Bu (⊥ b)", "relative_intensity": 3, "raman_active": false, "kinetic_energy": "Ga 62%, O 33%"}, {"frequency_cm-1": 219, "symmetry": "Bu (⊥ b)", "relative_intensity": 10, "raman_active": false, "kinetic_energy": "O 93%"}, {"frequency_cm-1": 241, "symmetry": "Ag", "relative_intensity": null, "raman_active": true, "kinetic_energy": "O 61%, Ga 39%"}, {"frequency_cm-1": 278, "symmetry": "Ag", "relative_intensity": null, "raman_active": true, "kinetic_energy": "Ga 75%, O 25%"}, {"frequency_cm-1": 290, "symmetry": "Bu (⊥ b)", "relative_intensity": 8, "raman_active": false, "kinetic_energy": "Ga 63%, O 28%"}, {"frequency_cm-1": 317, "symmetry": "Bu (⊥ b)", "relative_intensity": 39, "raman_active": false, "kinetic_energy": "O 55%, Ga 40%"}, {"frequency_cm-1": 329, "symmetry": "Au (∥ b)", "relative_intensity": 20, "raman_active": false, "kinetic_energy": "O 87%", "motion": "stretches Ga–O"}, {"frequency_cm-1": 329, "symmetry": "Ag", "relative_intensity": null, "raman_active": true, "kinetic_energy": "O 50%, Ga 50%"}, {"frequency_cm-1": 368, "symmetry": "Bg", "relative_intensity": null, "raman_active": true, "kinetic_energy": "O 100%", "motion": "stretches Ga–O"}, {"frequency_cm-1": 382, "symmetry": "Bu (⊥ b)", "relative_intensity": 9, "raman_active": false, "kinetic_energy": "O 41%, Mn 40%, Ga 19%"}, {"frequency_cm-1": 409, "symmetry": "Bu (⊥ b)", "relative_intensity": 9, "raman_active": false, "kinetic_energy": "O 64%, Ga 18%, Mn 17%"}, {"frequency_cm-1": 420, "symmetry": "Au (∥ b)", "relative_intensity": 75, "raman_active": false, "kinetic_energy": "O 75%, Mn 24%", "motion": "stretches Mn–O"}, {"frequency_cm-1": 423, "symmetry": "Ag", "relative_intensity": null, "raman_active": true, "kinetic_energy": "O 85%, Ga 15%"}, {"frequency_cm-1": 453, "symmetry": "Ag", "relative_intensity": null, "raman_active": true, "kinetic_energy": "O 96%"}, {"frequency_cm-1": 455, "symmetry": "Bg", "relative_intensity": null, "raman_active": true, "kinetic_energy": "O 99%", "motion": "stretches Mn–O"}, {"frequency_cm-1": 478, "symmetry": "Bu (⊥ b)", "relative_intensity": 11, "raman_active": false, "kinetic_energy": "O 50%, Mn 42%"}, {"frequency_cm-1": 542, "symmetry": "Bg", "relative_intensity": null, "raman_active": true, "kinetic_energy": "O 89%", "motion": "stretches Ga–O"}, {"frequency_cm-1": 549, "symmetry": "Bu (⊥ b)", "relative_intensity": 100, "raman_active": false, "kinetic_energy": "O 85%", "motion": "stretches Ga–O"}, {"frequency_cm-1": 551, "symmetry": "Au (∥ b)", "relative_intensity": 17, "raman_active": false, "kinetic_energy": "O 90%", "motion": "stretches Ga–O"}, {"frequency_cm-1": 626, "symmetry": "Ag", "relative_intensity": null, "raman_active": true, "kinetic_energy": "O 93%", "motion": "stretches Ga–O"}, {"frequency_cm-1": 638, "symmetry": "Bu (⊥ b)", "relative_intensity": 36, "raman_active": false, "kinetic_energy": "O 89%", "motion": "stretches Ga–O"}, {"frequency_cm-1": 648, "symmetry": "Ag", "relative_intensity": null, "raman_active": true, "kinetic_energy": "O 92%", "motion": "stretches Ga–O"}, {"frequency_cm-1": 685, "symmetry": "Bg", "relative_intensity": null, "raman_active": true, "kinetic_energy": "O 86%", "motion": "stretches Ga–O"}, {"frequency_cm-1": 687, "symmetry": "Au (∥ b)", "relative_intensity": 21, "raman_active": false, "kinetic_energy": "O 86%", "motion": "stretches Ga–O"}, {"frequency_cm-1": 718, "symmetry": "Bu (⊥ b)", "relative_intensity": 0, "raman_active": false, "kinetic_energy": "O 93%", "motion": "stretches Ga–O"}, {"frequency_cm-1": 745, "symmetry": "Ag", "relative_intensity": null, "raman_active": true, "kinetic_energy": "O 98%", "motion": "stretches Ga–O"}, {"frequency_cm-1": 757, "symmetry": "Bu (⊥ b)", "relative_intensity": 7, "raman_active": false, "kinetic_energy": "O 88%", "motion": "stretches Ga–O and Mn–O"}, {"frequency_cm-1": 788, "symmetry": "Ag", "relative_intensity": null, "raman_active": true, "kinetic_energy": "O 94%", "motion": "stretches Ga–O"}]}, "structure": {"cell": {"a": 12.173, "b": 3, "c": 9.39, "beta": 124.56}, "sites": [["Mn", "2a", 0, 0, 0], ["Ga", "4i", 0.2415, 0, 0.6395], ["Ga", "4i", 0.4647, 0, 0.2835], ["O", "4i", 0.1104, 0, 0.6968], ["O", "4i", 0.1601, 0, 0.2186], ["O", "4i", 0.3543, 0, 0.5368], ["O", "4i", 0.4398, 0, 0.07]], "relaxed_in": "r²SCAN+U (U = 1.7 eV on Mn)", "starting_structure": "a calculated one, made by putting other elements into a structure from the Materials Project or the Crystallography Open Database and relaxing it with the learned potential PET-OMat"}, "ground_state": {"method": "r²SCAN+U", "program": "dft", "energy_above_hull_meV_per_atom": 4, "magnetic_order": "ferromagnetic", "kind_of_order_is_decided_in_this_method": false}, "notes_on_the_results": {"notes": ["The Born charges, as means over directions and each element's atoms, are 4.06 for Mn, 3.24 for Ga and −2.13 for O. A line's dipole needn't follow from the mean Born charges, since their principal values run from 1.91 to 5.78 for Mn and from −3.54 to −0.78 for O.", "The remaining notes are on the crystal's structure and ground state.", "The magnetic order is undecided, since the lowest states are too close to rank with confidence."]}, "run_times": {"this_property": ["r²SCAN+U finite-difference Γ-point phonons with their ground state (13 atoms, 108 k-points, spin-polarised): 1.8 min on 16 vCPUs (AMD EPYC).", "r²SCAN+U single point with Berry-phase polarisation, 27 runs (13 atoms, 10×10×10 k-mesh, spin-polarised): 26 s to 3.2 min each on 16 vCPUs, summing to 34 min.", "HSE06 single point (13 atoms, 36 k-points, spin-polarised): 14 s on 16 vCPUs (AMD EPYC).", "HSE06 DFPT permittivity and Born charges with their ground state (13 atoms, 36 k-points, further k-points of its own for the field's response, spin-polarised): 17 min on 16 vCPUs (AMD EPYC).", "Together these used 14 vCPU-hours."]}}